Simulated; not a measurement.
{"material": "amorphous As₄₉Ge₁₉S₃₂", "nominal_atomic_percent": {"As": 49.0, "Ge": 19.0, "S": 32.0}, "how_its_cells_were_made": "A learned potential (a NEP) cooled 6 melts of about 100 atoms (starting temperature 1200 K) at 0.7 K/ps, under 0.3 GPa, and another, PET-MAD, annealed them. VASP, in r²SCAN+rVV10 without spin, then relaxed each glass's atoms and volume at 0 K. The melts were cooled under a load, which was chosen to bring six trial glasses near their measured densities. So fast a quench leaves more disorder than a real glass has, and the composition may really crystallise or unmix.", "cell": "Number 3 of 6. One cell's values scatter about the glass's.", "atoms_in_the_cell": {"As": 48, "Ge": 19, "S": 31}, "structure": {"method": "A learned potential's quench, last relaxed in r²SCAN+rVV10 by our DFT code.", "cubic_cell_side_angstrom": 13.507, "positions_angstrom": {"As": [[10.05, 3.3, 6.32], [9.63, 5.72, 5.7], [7.88, 2.73, 7.23], [7.21, 5.58, 6.25], [5.14, 7.19, 0.67], [1.77, 5.56, 1.32], [11.45, 6.11, 7.88], [12.27, 13.46, 9.69], [0.82, 2.08, 13.13], [13.09, 4.98, 6.34], [11.9, 4.39, 0.81], [1.46, 0.24, 4.61], [11.58, 1.79, 3.26], [4.46, 3.34, 4.9], [6.97, 5.3, 3.67], [5.39, 3.68, 2.61], [9.83, 13.32, 9.71], [2.68, 5.09, 12.53], [12.03, 2.35, 9.18], [1.3, 3.48, 2.66], [1.99, 11.32, 4.36], [9.08, 7.92, 1.17], [12.03, 8.35, 6.97], [8.04, 10.46, 4.72], [13.33, 6.46, 9.54], [6.59, 6.05, 12.43], [10.74, 2.23, 0.99], [12.13, 0.97, 12.87], [0.49, 4.14, 11.84], [9.02, 12.86, 7.35], [7.67, 8.31, 12.7], [9.31, 2.41, 4.12], [9.32, 4.78, 3.37], [2.23, 4.35, 4.8], [0.94, 0.44, 7.0], [0.13, 7.29, 5.38], [6.01, 9.2, 3.74], [12.59, 11.22, 2.8], [8.8, 1.72, 10.89], [1.99, 0.48, 11.61], [1.9, 7.27, 11.49], [4.01, 5.76, 2.29], [0.73, 8.34, 8.18], [12.45, 4.14, 3.23], [11.06, 2.7, 11.49], [5.71, 12.52, 12.25], [12.54, 12.36, 7.43], [1.4, 5.15, 8.08]], "Ge": [[6.37, 5.62, 8.95], [6.12, 7.85, 5.8], [4.96, 2.36, 9.99], [3.85, 0.95, 4.92], [4.17, 0.86, 12.73], [9.85, 5.73, 0.27], [10.15, 10.42, 2.4], [5.69, 13.44, 1.93], [0.84, 3.28, 9.6], [2.53, 10.23, 10.39], [8.03, 9.62, 8.48], [7.8, 0.25, 12.76], [9.36, 11.33, 11.08], [6.92, 7.43, 2.35], [1.58, 8.86, 13.33], [2.84, 6.84, 4.4], [13.35, 9.0, 2.2], [2.89, 12.49, 7.55], [9.5, 7.97, 11.13]], "S": [[6.09, 9.46, 7.45], [12.87, 8.53, 0.06], [8.26, 4.26, 8.84], [4.48, 0.46, 7.02], [10.66, 6.19, 11.66], [13.35, 10.75, 4.89], [10.89, 0.03, 6.34], [2.95, 10.65, 6.28], [7.46, 1.19, 1.27], [9.77, 10.67, 7.55], [6.13, 0.6, 9.7], [4.69, 3.99, 8.58], [2.56, 1.64, 9.75], [5.66, 11.54, 0.82], [10.89, 9.75, 11.04], [3.76, 0.99, 1.4], [3.79, 11.83, 9.52], [5.57, 13.19, 4.12], [8.67, 12.04, 3.28], [8.82, 7.61, 9.01], [9.23, 12.03, 13.17], [2.25, 10.84, 12.52], [3.63, 8.26, 10.4], [7.92, 4.53, 13.44], [7.35, 10.73, 10.29], [9.75, 9.06, 4.29], [5.04, 2.86, 12.17], [2.11, 9.0, 1.99], [4.17, 6.83, 6.29], [0.47, 10.14, 9.53], [12.59, 7.19, 3.34]]}}, "density": {"method": "The volume that VASP's r²SCAN+rVV10 gave after the learned potential's quench.", "known_error": "It was about 4% under the measured density in 32 chalcogenide glasses and films.", "g_per_cm3": 4.02}, "thermal_conductivity": {"method": "Calculated by the harmonic theory of Allen and Feldman, in r²SCAN+rVV10 without spin, by our plane-wave PAW DFT code. That relaxed the cell's atoms again at its volume, to 0.003 eV/Å, and found its force constants by perturbation theory, at 300 eV and Γ. They were interpolated to 4×4×4 wavevectors, with the long-ranged forces of the Born charges. A mode's diffusivity sums its couplings to the others by the heat flux, and we gave that sum's delta function a Gaussian's standard deviation of 0.57 meV, which is four spacings of the lower half of the modes. The modes have Bose–Einstein statistics, and the structure is frozen at every temperature. Anharmonicity, the long free paths of sound waves, any electrons' heat and a film's interfaces are left out.", "known_error": "It usually reads low, and it failed its check on changes. For about 35 chalcogenide glasses and films at room temperature, it gave a median of about 0.75 of the measured value, and 0.6 to 1.15 for eight in ten. Most bulk selenides read about 0.7, as did Ge₂Sb₂Te₅, the best-measured film, while one laboratory's films and two Te-rich glasses mostly read high. It followed the changes among bulk Ge–Ga–Se glasses, but among like tellurides it did worse than assuming none. Other temperatures are unchecked, and many such glasses soften or crystallise below 600 K.", "at_300_k_w_per_m_k": 0.195, "along_x_y_and_z_at_300_k_w_per_m_k": [0.186, 0.159, 0.239], "by_temperature_w_per_m_k": {"100 K": 0.169, "150 K": 0.183, "200 K": 0.189, "250 K": 0.193, "300 K": 0.195, "400 K": 0.197, "500 K": 0.198, "600 K": 0.198}}, "dielectric_response": {"method": "Perturbation theory in r²SCAN+rVV10 by our DFT code, on one shifted k-point, with the ions' part from the harmonic modes at Γ. One soft mode can dominate that part in a cell.", "known_error": "These weren't checked against measurements, and defect levels in a quenched cell's gap can inflate them. In 99 chalcogenide cells the electronic constant was a median 6% above that of a method in VASP, and the static one 9%. In this cell, the program warned that the k-points may be too few for this response.", "electronic_dielectric_constant": 10.4, "static_dielectric_constant": 18.9, "mean_born_charges_e": {"As": 0.22, "Ge": 2.36, "S": -1.78}}, "run_times": ["r²SCAN+rVV10 relaxation, perturbation theory with a field and Allen–Feldman sums in our DFT code (98 atoms): 622 s on 16 vCPUs (AMD EPYC)."]}